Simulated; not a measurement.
{"formula": "PbV2O6", "space_group": "C2/m", "property": "relaxed structure and formation energy", "method": {"name": "r²SCAN+rVV10", "program": "dft", "known_error": "On layered crystals in our tests, it missed measured formation enthalpies by 0.08 eV per atom and volumes by 1.9% on average. Its competing phases and elements may have used any of our builds. Put on one zero, their energies agreed within 0.13 meV per atom in nine of ten, but about one magnetic run in fifty ended in another state."}, "notes": ["The values with spin–orbit coupling rest on a further run, with no atom moved. All the others leave it out. In our tests on four compounds of Pb, formation energies lay 0.12 eV per atom below measured enthalpies on average without the coupling, and 0.03 below with it.", "The hull is built from a list of measured and predicted phases of these elements, in the same method. Most of those were relaxed by a learned potential and then loosely by DFT, which in a few left the potential's cell as it was.", "In our tests the cohesive energies of 22 transition metals missed by 0.4 eV per atom on average, and a compound carries its elements' errors in proportion.", "Without spin–orbit coupling, which lowers free atoms of Tl, Pb, Bi and Po, the cohesive energy is too high.", "A label such as V1 counts that element's sites, in the structure's order.", "The formation energy is relative to fcc Pb, bcc V and O₂ molecules.", "In our tests on thirteen oxides of pentavalent V, the gap in r²SCAN was from 13% narrower than the measured one to 30% wider, and more often wider."], "caution": "Some of these results are doubtful; see the notes after them.", "structure": {"cell": {"a": 15.473, "b": 3.656, "c": 9.349, "beta": 111.14}, "sites": [["Pb", "4i", 0.1243, 0, 0.2201], ["V", "4i", 0.1645, 0, 0.6324], ["V", "4i", 0.395, 0, 0.1535], ["O", "4i", 0.0934, 0, 0.4549], ["O", "4i", 0.11, 0, 0.7928], ["O", "4i", 0.2735, 0, 0.6345], ["O", "4i", 0.3332, 0, 0.3057], ["O", "4i", 0.3325, 0, 0.9711], ["O", "4i", 0.4934, 0, 0.83]], "relaxed_in": "r²SCAN+rVV10", "before_relaxation": {"source": "a calculated one from the Materials Project", "space_group": "C2/m", "cell": {"a": 15.912, "b": 3.662, "c": 9.459, "beta": 109.31}, "sites": [["Pb", "4i", 0.1255, 0, 0.2235], ["V", "4i", 0.1657, 0, 0.6368], ["V", "4i", 0.4012, 0, 0.158], ["O", "4i", 0.1001, 0, 0.4612], ["O", "4i", 0.1075, 0, 0.7916], ["O", "4i", 0.273, 0, 0.6425], ["O", "4i", 0.335, 0, 0.303], ["O", "4i", 0.3458, 0, 0.9769], ["O", "4i", 0.489, 0, 0.8186]]}}, "values": {"formation_energy_eV_per_atom": -2.328, "energy_above_hull_meV_per_atom": 12, "cohesive_energy_eV_per_atom": 5.67, "band_gap_eV": 2.38, "gap_is_direct": true, "least_direct_gap_eV": 2.38, "density_g_per_cm3": 5.45, "volume_Å3_per_atom": 13.7, "magnetic_order": "none", "formation_energy_with_spin_orbit_eV_per_atom": -2.29, "band_gap_with_spin_orbit_eV": 2.34, "least_direct_gap_with_spin_orbit_eV": 2.34, "dimensions_of_bonding": 2, "is_polar": false, "nearest_neighbours_Å": {"V–O": 1.63, "Pb–O": 2.41}, "neighbours": {"Pb": "7 O at 2.41 to 2.80 Å [1 more O at 3.04 Å]", "V1 and V2": "5 O (2 at 1.63 to 1.68 and 3 at 1.90 to 1.98 Å, the nearest two 107 to 109° apart)", "O1": "1 V at 1.63 Å and 1 Pb at 2.41 Å (V–O–Pb 130°)", "O2 and O4": "3 V at 1.90 to 1.98 Å", "O3 and O6": "1 V at 1.68 Å and 2 Pb at 2.48 to 2.50 Å", "O5": "1 V at 1.63 Å and 2 Pb at 2.80 Å"}, "shortest_distances_of_other_pairs_Å": {"V–V": 3.09, "Pb–V": 3.56, "Pb–Pb": 3.66}, "lowest_mixture_of_other_formulas": [{"formula": "Pb2V2O7", "space_group": "P2_1/c", "share_of_atoms": 0.611, "formation_energy_eV_per_atom": -2.224, "structure_is_from": "the Materials Project"}, {"formula": "V2O5", "space_group": "P4/n", "share_of_atoms": 0.389, "formation_energy_eV_per_atom": -2.507, "structure_is_from": "our own calculations"}], "energy_above_that_mixture_meV_per_atom": 6}, "measured": ["Measured on V2PbO6 (Pnma): band gap 2.6 eV.", "Measured on Pb(VO3)2 (Pnma): density 5.88 g/cm³.", "Measured on V2PbO6 (Pnma): formation enthalpy -1842 kJ/mol (room-temperature solution calorimetry)."], "notes_on_the_results": {"notes": ["DFT reaches this structure both by itself and after a learned potential has taken the relaxation's first steps. No distortion of lower symmetry was looked for, except any that an order of spins or orbitals brings, so the crystal may be unstable against one.", "Through its 7 O, Pb shares faces with 2 Pb, and corners with 7 V. Through its 5 O, V1 shares edges with 2 V, and corners with 3 Pb and 2 V (V–O–V 146°). Through its 5 O, V2 shares edges with 2 V, and corners with 4 Pb and 2 V (V–O–V 147°).", "The strongest bonds, judged by their lengths, form layers, and the shortest contact between those is Pb–O at 2.80 Å. The longer bonds between the layers would make it count as three-dimensional if all were about 0.1 Å shorter, so calling it layered says little about how firmly the layers hold.", "The crystal lies 12 meV per atom above another structure of this formula, one built by analogy with a form of PbNb₂O₆, in space group R-3. That structure has a formation energy of −2.340 eV per atom and 12.0 Å³ per atom, and is listed with 27 atoms in its primitive cell. On its own mesh of k-points, that structure's gap is 1.8 eV in r²SCAN+rVV10.", "The V₂O₅ in the mixture lies 13 meV per atom below a measured form, which is in space group Pmmn (COD 2020756).", "No moments survive from a start with parallel spins.", "The band gap is direct, at a point near k = (0.9, 0.44, 0.09). The conduction bands are as low at the zone-boundary point k = (0.5, 0.5, −0.5), to within 0.01 eV. Here k is in the reciprocal axes of the conventional cell."]}, "run_times": {"relaxation_and_ground_state": ["r²SCAN+rVV10 single point, 3 runs (18 atoms): from 12 s (36 k-points, spin-polarised) to 40 s (60 k-points, spin-polarised) on 4 vCPUs, summing to 64 s.", "r²SCAN+rVV10 relaxation, 5 runs (18 atoms): from 9 s (24 k-points, 6 steps) to 33 s (180 k-points, 2 steps) on 4 vCPUs, summing to 86 s.", "r²SCAN+rVV10 single point with band energies, 3 runs (18 atoms, 60 k-points): from 7 s (bands at 15 k-points) to 10 s (bands at 100 k-points) on 16 vCPUs (AMD EPYC), summing to 25 s.", "r²SCAN+rVV10+SOC single point with band energies (18 atoms, 36 k-points, bands at 11 k-points): 16 s on 16 vCPUs (AMD EPYC).", "Together these used 21 vCPU-minutes."]}}